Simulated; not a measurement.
{"formula": "TiOCl", "space_group": "Pmmn", "property": "the elastic constants, and the bulk, shear and Young's moduli", "method": {"name": "small strains, starting from the crystal as relaxed in vdW-DF-cx", "program": "VASP 6.6.1", "run_in": "vdW-DF-cx", "as_run": ["VASP strained the relaxed crystal, in vdW-DF-cx."], "by_quantity": ["bulk modulus: vdW-DF-cx, Hill's mean"], "in_general": "The cell is strained slightly along each independent direction, its atoms are relaxed, and the elastic constants are read from the stresses, in the ground state's own method and magnetic order. The moduli are Hill's means for a dense polycrystal at 0 K. They say how a perfect crystal gives at first, and nothing of when it yields or breaks. Our DFT code, VASP or ABINIT gives the forces and stresses, and our own scripts fit the constants to them. Outside our DFT code they also relax the atoms, and they correct VASP's stress for its cutoff."}, "notes": ["VASP strained the relaxed crystal, in vdW-DF-cx."], "caution": "Some of these results are doubtful; see the notes after them.", "values": {"bulk_modulus_in_GPa": 33, "shear_modulus_in_GPa": 28, "Young's_modulus_in_GPa": 65}, "structure": {"origin_choice": 2, "cell": {"a": 3.221, "b": 3.989, "c": 7.595}, "sites": [["Ti", "2a", 0.25, 0.25, 0.0894], ["O", "2b", 0.25, 0.75, 0.0797], ["Cl", "2b", 0.25, 0.75, 0.6755]], "relaxed_in": "vdW-DF-cx", "starting_structure": "a measured one from the Crystallography Open Database"}, "notes_on_the_results": {"notes": ["Elastic constants in GPa (atoms relaxed under strains of about 2%, x along a and y in the plane of a and b): C₁₁ = 145, C₁₂ = −1.5, C₁₃ = 9.8, C₂₂ = 232, C₂₃ = 9.1, C₃₃ = 18.6, C₄₄ = 11.9, C₅₅ = 11.3, C₆₆ = 44.5.", "A polycrystal, by Hill's mean: bulk modulus 32.7 GPa, shear modulus 27.9 GPa, Young's modulus 65.1 GPa, Poisson's ratio 0.17. The crystal is so anisotropic that the mean is only a rough guide, since Reuss's and Voigt's bounds put the bulk modulus between 17.7 and 47.8 GPa and the shear modulus between 17.0 and 38.7 GPa.", "A strain moves atoms by up to 0.07 Å, so a constant may depend on the strain's size."]}, "run_times": {"this_calculation": ["The learned potential PET-OMat, finite-difference Hessian to precondition DFT's relaxation, 7 runs (6 atoms): 11 to 21 s each on 4 vCPUs (Intel Xeon), summing to 97 s.", "VASP, vdW-DF-cx relaxation in a fixed cell for the elastic constants, 7 runs (6 atoms, 3,213 k-points): from 10 min (3 steps) to 46 min (7 steps) on 16 vCPUs (Intel Xeon), summing to 3.4 h.", "VASP, vdW-DF-cx single point for the elastic constants (6 atoms, 3,213 k-points): 3.9 min on 16 vCPUs (Intel Xeon).", "Together these used 56 vCPU-hours."]}}